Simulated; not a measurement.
{"formula": "Fe3Co", "space_group": "P4/nmm", "property": "magnetocrystalline anisotropy and orbital moments", "method": {"name": "r²SCAN with spin–orbit coupling, in the projected form, by second variation, summed by tetrahedra", "program": "dft", "known_error": "On 20 ferromagnetic metals in our tests, given their measured structures and orders, it had the measured easy direction for 16 and the anisotropy constant within a factor of two for 10, but another order can reverse its sign. r²SCAN has no unique form for spins that can tilt. On 60 random magnets with small cells, in the DFT code but with smearing, older PAW data and coarser k-meshes, the spin–orbit part in its multicollinear form, which we trust less, differed from the projected form's by a median of 21%, and had the other sign for 6. In the projected form, second variation came within 10% of self-consistent runs for 56 of the 58 of those that had both."}, "notes": ["The anisotropy is for 0 K, and includes the dipolar energy. We haven't tested the orbital moments against measurements.", "An element's sites are numbered as they come in the structure.", "The remaining notes are on the crystal's structure and ground state.", "r²SCAN puts the magnetic metals Cr, Fe and Co too low in energy beside many of their compounds, so one that has been made can seem unstable, most of all where that element is among its competing phases.", "r²SCAN can give a metal moments that are too large, or that the real one lacks, and can choose the wrong order."], "caution": "The crystal's structure or ground state is in some doubt; see the notes after the results.", "values": {"anisotropy_constant_MJ_per_m3": -0.26, "anisotropy_energy_meV_per_magnetic_atom": -0.019, "easy_plane_at_right_angles_to": "c", "direction_is_clear_of_the_k_point_error": true, "field_that_turns_it_out_of_the_plane_T": 0.26, "spin_magnetisation_T": 2.5, "orbital_moments_μB": {"spins along c": {"Fe1": 0.049, "Fe2": 0.048, "Fe3": 0.049, "Co": 0.072}, "spins along a": {"Fe1": 0.047, "Fe2": 0.049, "Fe3": 0.049, "Co": 0.074}}}, "measured": ["Measured on Fe3Co (phase not stated): saturation magnetisation 2.504 T (298 K)."], "structure": {"origin_choice": 2, "cell": {"a": 2.839, "c": 11.459}, "sites": [["Fe", "2c", 0.25, 0.25, 0.0632], ["Fe", "2c", 0.25, 0.25, 0.3173], ["Fe", "2c", 0.25, 0.25, 0.8112], ["Co", "2c", 0.25, 0.25, 0.5605]], "relaxed_in": "r²SCAN", "starting_structure": "a calculated one from the Alexandria database"}, "ground_state": {"method": "r²SCAN", "program": "dft", "energy_above_hull_meV_per_atom": 55, "magnetic_order": "ferromagnetic"}, "notes_on_the_results": {"notes": ["Spin–orbit coupling is added to the collinear state by second variation. In r²SCAN the spin moments within atomic spheres are Fe1 2.77, Fe2 2.91, Fe3 2.80, Co 2.02 μB. The magnetic atoms are taken to be those of Fe1, Fe2, Fe3 and Co.", "The spins lie in the plane at right angles to c. Along c they cost 0.0187 meV per magnetic atom more, so K = −0.259 MJ/m³, to within about 0.022 from the k-points and how they are summed.", "In meV per magnetic atom, the energy along a less that along c is made of −0.0169 from spin–orbit coupling in second variation with smearing, −0.0004 from removing the smearing and −0.0014 from the dipolar fields between the atoms (without a sample's shape). Half the change in each element's spin–orbit energy is Fe −0.0072, Co −0.0096. That splits what two elements cause together equally between them, and would add up to the first part if second order were exact.", "Orbital moments are means over a site's atoms, projected on orthogonalised (Löwdin) atomic orbitals, in second variation, and positive where parallel to the atom's spin.", "As a magnet it has no easy axis, and so no magnetic hardness.", "The dipolar part is summed over the spin density of the run without spin–orbit coupling. It leaves out each atom's field on itself, taking an atom to be all the points that lie nearest to it.", "In its projected form, r²SCAN sees the spin density only along the direction that is being tested, so a tilt of the spins away from that direction has no exchange field.", "The finest k-mesh has 3,200 points. The directions' energies are summed on it by tetrahedra, which have no smearing but converge more slowly with the k-mesh. The density, the spin and orbital moments and the elements' shares have a Gaussian smearing of 0.1 eV. The PAW data and the cutoff, of 561 eV, are the defaults of the DFT code.", "The remaining notes are on the crystal's structure and ground state.", "Another structure of this formula, one from the Materials Project in space group P4/mmm, lies 50 meV per atom below the crystal."]}, "run_times": {"this_property": ["r²SCAN single point (8 atoms, 400 k-points, spin-polarised): 18 s on 4 vCPUs (Intel Xeon).", "NumPy and SciPy, dipolar sum over the spin density: 4 s on 4 vCPUs (Intel Xeon).", "r²SCAN single point with force-theorem magnetic anisotropy, continued from the converged state (8 atoms, 400 k-points, 3,200-point k-mesh for the non-self-consistent bands, spin-polarised): 3.1 min on 4 vCPUs (Intel Xeon).", "Together these used 14 vCPU-minutes."]}}